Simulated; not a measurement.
{"subject": "A step of wet etching: the Si–O bond of Si(CH₃)₃–OSiH₃, attacked in water by H₂PO₄⁻, with 3 further water molecules", "context": "The cluster is a free molecule that stands for one site of a low-k organosilicate, with no lattice to hold it. The etchant is met in hot phosphoric acid. Clusters and etchants are crossed systematically, so this needn't be a workable etch, and one step's rate isn't a film's etch rate.", "cluster_smiles": "C[Si:1](C)(C)[O:2][SiH3]", "etchant_smiles": "[O-:3]P(O)(O)=O", "numbered_atoms": "1 is the centre, 2 leaves it, and 3 or an atom like it attacks. Protons on N, O, S and halogens are free to move, so the names are of the starting forms.", "total_charge": -1, "method": {"search": "A learned potential (OrbMol-v2), with a correction for the solvent that we fitted to DFT, searched at random for the complexes, intermediates and saddles, with protons passing directly or by way of the other molecules. It kept only paths on which the named etchant breaks the named bond, though a water may bind the centre too, and which leave the cluster's other bonds whole. So an attack by another of the molecules, on another bond or on a capping group may be faster. Most of that search ran on a quicker network that we taught to copy the potential, which then refined the lowest. All structures are closed shells, so no path by way of radicals, or of the solid's own electrons and holes, was searched.", "structures_and_vibrations": "B3LYP-D4 in PySCF, in a C-PCM continuum of water with SMD's radii (but at least 2 Å for metals), then converged the lowest candidates, followed each saddle downhill to both its ends by relaxations in short steps, and gave the vibrations, by differences of its forces. Its basis is def2-SVP on H to F, and def2-TZVP on heavier atoms without the main groups' f functions, with diffuse functions on N, chalcogens and halogens. Every structure, vibration and energy here is from DFT or beyond. ", "energies": "Final energies are single points by PySCF, in the def2-TZVPD basis with density fitting, in SMD's continuum of water at 25 °C, with SMD18's radii for Br and I and at least 2 Å for each metal. Elements past Kr have def2's scalar-relativistic core potentials, and there is no other relativity, no spin–orbit coupling and no counterpoise correction. The second continuum is C-PCM, with 1.2 times the van der Waals radii (1.32 Å for H, and at least 2.4 Å for metals) and no surface tensions. The values in a vacuum are on the same structures. There most ions with two or more negative charges don't bind their last electrons, which only the basis holds in. CCSD(T) is a composite estimate of its basis limit in a vacuum, with ωB97M-V's solvation energy added: Hartree–Fock in quadruple zeta, MP2's correlation extrapolated from triple and quadruple zeta (both by PySCF), and Psi4's DLPNO-CCSD(T) less its local MP2 in triple zeta, with its normal cut-offs, but for a tight one on pairs and looser ones on triples. The bases are jun-cc-pV(n+d)Z for H, B to F and Al to Cl, cc-pwCVnZ for the d block, and aug-cc-pwCVnZ less its highest diffuse shell for the heavier p block, with core potentials from Cu on. The d block's outer cores and the heavier p block's d shells are correlated, and other cores are frozen. On 14 small reactions of ours, the local approximation was 0.014 eV (0.6% of their mean size) from canonical CCSD(T) on average, and at most 0.04 eV (3%), and bound every complex a little too weakly.", "charges_and_bond_orders": "Charges, Wiberg's bond orders (both in intrinsic atomic orbitals) and frontier levels are ωB97M-V's in SMD. Atoms are numbered by their lines in that point's own structure, and angles are in degrees.", "free_energies": "A free energy adds to each method's energy the zero-point and thermal terms of a rigid rotor and harmonic oscillator, with Grimme's free-rotor entropy for soft modes, at 1 mol/L. Each state is the lowest arrangement that was found for it, with no symmetry number or entropy of conformers, so values are for one bond. Changes of conformer and of hydrogen bonds, the moves of protons away from an intermediate's centre or within the reactants' and products' complexes, and a metal's uptake of water are all taken to be fast.", "barriers_and_rates": "The barrier is the largest rise in free energy along the path, from the separate reactants, their complex, or any intermediate that is reached before that rise's top. B3LYP-D4, with estimated thermal terms, judges which minima off the path are so reached. But where such a minimum seemed deep enough to raise the barrier, and its way in lay within about 30 kJ/mol of that top, ωB97M-V at 25 °C settles it for all methods. Every method's barrier is along the path that is lowest by ωB97M-V, which needn't be its own lowest. Rates are Eyring's, with no tunnelling or recrossing. The continuum is that of pure water at 25 °C at every temperature, which is a rough stand-in for a hot or concentrated bath, and its own entropy is counted in the energy. Bringing molecules together costs a gas's entropy here, so a barrier from the separate reactants probably grows too fast with temperature, by roughly 15 kJ/mol in 100 K, and these rates give no reliable activation energy."}, "known_errors": "These calculations missed their check against measurements, in every method. On 31 measured rates of molecules in water, ωB97M-V's barriers are 13 kJ/mol (17%) off on average, which is over a hundredfold in rate. It orders 49 of 53 clearly different pairs of molecules' rates rightly, but its differences are about as far off as the measured ones are large. Against 19 etch rates of Si, Ge and their compounds, each taken as one site's barrier, it's 27 kJ/mol (30%) off, and orders only 16 of 21 clear pairs rightly, so it doesn't predict selectivities. Its 22 activation energies are 30 kJ/mol (51%) too low on average. No molecule tested an oxidation, fluoride's attack on Si, or any bond of Si or Ge but Si–O, and nothing tested HfO₂, ZrO₂, a low-k film or any III–V compound but AlN. For Si–O bonds, ωB97M-V's barriers are 13 kJ/mol (19%) too high on average for four methylsiloxanes with H₃O⁺ and OH⁻, but 30 (30%) too low against six etch rates of silica. In our own tests, three new searches in place of the one, with an earlier and less thorough way of following them up, moved 102 barriers by 4 kJ/mol (6%) on average, 13 of them by over 10, and by at most 26. Converging and vibrating the structures again in a triple-zeta basis on every atom moved 21 smaller cases' barriers by 1.2 kJ/mol (1.4%) on average, and by at most 4. The forces leave out the grid's response. Adding it, on a finer grid, moved 34 structures' free energies by 0.3 kJ/mol on average (0.4% of a typical barrier), and by at most 3.", "separate_reactants": {"about": "The zero of every level is the cluster alone at 1 mol/L, and the etchant together with its waters at 1 mol/L, each in the continuum.", "cluster": {"centre": "Si2", "centre's_charge": 1.59, "centre's_neighbours": [{"atoms": "Si2–O5", "group": "O(Si), which leaves", "length_ang": 1.673, "bond_order": 0.7, "charge": -1.01, "hydrogen_bonds_accepted": 0}, {"atoms": "Si2–C1", "group": "CH₃", "length_ang": 1.865, "bond_order": 0.82, "charge": -0.92, "angle_from_the_leaving_atom": 108}, {"atoms": "Si2–C3", "group": "CH₃", "length_ang": 1.862, "bond_order": 0.84, "charge": -0.91, "angle_from_the_leaving_atom": 107}, {"atoms": "Si2–C4", "group": "CH₃", "length_ang": 1.865, "bond_order": 0.82, "charge": -0.92, "angle_from_the_leaving_atom": 108}], "highest_filled_eV": -10.222, "lowest_empty_eV": 1.002}, "etchant_with_its_waters": {"molecules": "H₂PO₄⁻ + 3 H₂O", "highest_filled_eV": -10.132}}, "mechanism": "direct: no adduct of the new group was found to lie on the path", "lowest_path_found": [{"point": "the reactants' complex", "molecules": "Si₂C₃H₁₂O + H₂PO₄⁻ + 3 H₂O", "free_energy_at_25_C_kJ_per_mol": {"ωB97M-V": 21.5, "PBE0-D3(BJ)": 19.3, "r²SCAN-D4": 21.0, "LC-ωPBE-D3(BJ)": 17.4, "ωB97M-V in C-PCM": 32.7}, "energy_without_thermal_terms_by_ωB97M-V_kJ_per_mol": -32.5, "centre": "Si2", "centre's_charge": 1.57, "centre's_neighbours": [{"atoms": "Si2–O5", "group": "O(Si), which leaves", "length_ang": 1.694, "bond_order": 0.67, "charge": -0.98, "hydrogen_bonds_accepted": 1}, {"atoms": "Si2–C1", "group": "CH₃", "length_ang": 1.861, "bond_order": 0.83, "charge": -0.91, "angle_from_the_leaving_atom": 108}, {"atoms": "Si2–C3", "group": "CH₃", "length_ang": 1.858, "bond_order": 0.85, "charge": -0.9, "angle_from_the_leaving_atom": 107}, {"atoms": "Si2–C4", "group": "CH₃", "length_ang": 1.864, "bond_order": 0.84, "charge": -0.91, "angle_from_the_leaving_atom": 107}]}, {"point": "saddle 1", "what": "Between the two ends of its descents, Si2–O11 forms and Si2–O5 breaks.", "unstable_mode_per_cm": "117i", "that_mode_mostly_changes": ["Si2–O5"], "free_energy_at_25_C_kJ_per_mol": {"ωB97M-V": 115.0, "PBE0-D3(BJ)": 119.5, "r²SCAN-D4": 114.4, "LC-ωPBE-D3(BJ)": 119.5, "ωB97M-V in C-PCM": 117.5}, "energy_without_thermal_terms_by_ωB97M-V_kJ_per_mol": 54.5, "centre": "Si2", "centre's_charge": 1.52, "centre's_neighbours": [{"atoms": "Si2–O5", "group": "O(Si), which leaves", "length_ang": 2.487, "bond_order": 0.15, "charge": -1.08, "hydrogen_bonds_accepted": 1}, {"atoms": "Si2–C1", "group": "CH₃", "length_ang": 1.866, "bond_order": 0.85, "charge": -0.88, "angle_from_the_leaving_atom": 92}, {"atoms": "Si2–C3", "group": "CH₃", "length_ang": 1.876, "bond_order": 0.85, "charge": -0.87, "angle_from_the_leaving_atom": 80}, {"atoms": "Si2–C4", "group": "CH₃", "length_ang": 1.874, "bond_order": 0.85, "charge": -0.88, "angle_from_the_leaving_atom": 78}, {"atoms": "Si2–O11", "group": "O(P)", "length_ang": 1.792, "bond_order": 0.53, "charge": -0.98, "hydrogen_bonds_accepted": 0, "angle_from_the_leaving_atom": 170}], "other_imaginary_modes_counted_as_real_per_cm": ["32i"]}, {"point": "the products' complex", "molecules": "SiC₃H₁₀PO₄⁻ + SiH₄O + 3 H₂O", "free_energy_at_25_C_kJ_per_mol": {"ωB97M-V": 13.3, "PBE0-D3(BJ)": 10.3, "r²SCAN-D4": 10.9, "LC-ωPBE-D3(BJ)": 10.1, "ωB97M-V in C-PCM": 16.3}, "energy_without_thermal_terms_by_ωB97M-V_kJ_per_mol": -40.7, "centre": "Si2", "centre's_charge": 1.58, "centre's_neighbours": [{"atoms": "Si2–O5", "group": "OH(Si), which leaves", "length_ang": 4.731, "bond_order": 0, "charge": -0.93, "hydrogen_bonds_accepted": 1}, {"atoms": "Si2–C1", "group": "CH₃", "length_ang": 1.861, "bond_order": 0.84, "charge": -0.91}, {"atoms": "Si2–C3", "group": "CH₃", "length_ang": 1.861, "bond_order": 0.84, "charge": -0.91}, {"atoms": "Si2–C4", "group": "CH₃", "length_ang": 1.86, "bond_order": 0.85, "charge": -0.9}, {"atoms": "Si2–O11", "group": "O(P)", "length_ang": 1.689, "bond_order": 0.67, "charge": -0.97, "hydrogen_bonds_accepted": 0}]}], "barrier": {"at_25_C_kJ_per_mol": {"ωB97M-V": 115.0, "PBE0-D3(BJ)": 119.5, "r²SCAN-D4": 114.4, "LC-ωPBE-D3(BJ)": 119.5, "ωB97M-V in C-PCM": 117.5}, "range_over_the_methods_kJ_per_mol": 5.1, "that_range_as_percent_of_ωB97M-V's_barrier": 4, "by_ωB97M-V_it_runs": "from the separate reactants to saddle 1", "its_parts_by_ωB97M-V_kJ_per_mol": {"energy_in_a_vacuum": -27.5, "the_continuum": 82.1, "zero_point_energy": 5.2, "thermal_enthalpy": -0.6, "minus_T_times_entropy": 55.9}, "the_same_rise_by_the_structures'_B3LYP-D4_kJ_per_mol": 122.8}, "rates": [{"celsius": 25, "barrier_by_ωB97M-V_kJ_per_mol": 115.0, "log10_of_the_rate_per_second_with_1_mol_per_L_of_etchant": {"ωB97M-V": -7.4, "PBE0-D3(BJ)": -8.1, "r²SCAN-D4": -7.2, "LC-ωPBE-D3(BJ)": -8.1, "ωB97M-V in C-PCM": -7.8}, "log10_of_the_dilute_rate_constant_from_the_separate_reactants_by_ωB97M-V_L_per_mol_s": -7.4}, {"celsius": 80, "barrier_by_ωB97M-V_kJ_per_mol": 125.7, "log10_of_the_rate_per_second_with_1_mol_per_L_of_etchant": {"ωB97M-V": -5.7, "PBE0-D3(BJ)": -6.4, "r²SCAN-D4": -5.6, "LC-ωPBE-D3(BJ)": -6.4, "ωB97M-V in C-PCM": -6.1}}, {"celsius": 160, "barrier_by_ωB97M-V_kJ_per_mol": 141.2, "log10_of_the_rate_per_second_with_1_mol_per_L_of_etchant": {"ωB97M-V": -4.1, "PBE0-D3(BJ)": -4.6, "r²SCAN-D4": -4.0, "LC-ωPBE-D3(BJ)": -4.6, "ωB97M-V in C-PCM": -4.4}}], "net_reaction": {"about": "That bond's reaction with the neutral reagent, between separate molecules in the continuum with no explicit water, each at 1 mol/L but for water, which is pure. Against eight measured equilibria, ωB97M-V's net reactions are 28 kJ/mol (109%) too favourable for the four in which HF replaces a borate's OH, and 6 (47%) off on average for the rest.", "smiles": "C[Si](C)(C)O[SiH3] + O=P(O)(O)O >> C[Si](C)(C)OP(=O)(O)O + O[SiH3]", "free_energy_at_25_C_kJ_per_mol": {"ωB97M-V": -2.2, "PBE0-D3(BJ)": -2.0, "r²SCAN-D4": -0.6, "LC-ωPBE-D3(BJ)": -3.4, "CCSD(T)": -1.2, "ωB97M-V in C-PCM": 0.9}, "energy_without_thermal_terms_by_ωB97M-V_kJ_per_mol": -6.3}, "starts_in_the_search": 10300, "series": ["Si–OSiH₃, with OH or CH₃ on the centre, in which what changes is the number of CH₃ groups on the centre", "Si–OSiH₃, with F or CH₃ on the centre, in which what changes is the number of CH₃ groups on the centre", "Si–OSiH₃, with OSiH₃ or CH₃ on the centre, in which what changes is the number of CH₃ groups on the centre", "Si(CH₃)₂R–OSiH₃, in which what changes is the group R on the centre", "Si(CH₃)₃–OSiH₃ with each etchant"], "structures_ang": {"the separate cluster": ["C 0.764 1.252 1.228", "Si 0.421 -0.185 0.090", "C 1.201 -1.754 0.718", "C 0.972 0.202 -1.650", "O -1.230 -0.450 0.065", "Si -2.669 0.259 -0.264", "H 1.847 1.455 1.278", "H 0.409 1.042 2.251", "H 0.264 2.168 0.873", "H 2.298 -1.651 0.758", "H 0.963 -2.605 0.058", "H 0.844 -1.995 1.733", "H 0.472 1.108 -2.032", "H 0.740 -0.631 -2.334", "H 2.061 0.376 -1.682", "H -2.909 1.408 0.646", "H -3.740 -0.747 -0.069", "H -2.708 0.747 -1.667"], "the reactants' complex": ["C 1.989 -0.103 -1.280", "Si 0.455 -1.147 -1.410", "C 0.521 -2.624 -0.283", "C 0.132 -1.642 -3.177", "O -0.859 -0.209 -0.897", "Si -1.843 0.912 -1.615", "O -1.734 1.229 3.227", "P -0.827 -0.027 2.828", "O -0.804 -0.944 4.006", "O -1.635 -0.762 1.647", "O 0.494 0.459 2.270", "O 2.756 -1.035 2.310", "O -1.736 3.301 1.560", "O 0.752 2.636 0.735", "H 2.862 -0.657 -1.663", "H 2.193 0.173 -0.234", "H 1.887 0.823 -1.870", "H -0.411 -3.208 -0.338", "H 0.678 -2.321 0.763", "H 1.356 -3.281 -0.578", "H -0.805 -2.215 -3.269", "H 0.063 -0.761 -3.837", "H 0.956 -2.274 -3.547", "H -1.038 2.043 -2.138", "H -2.596 0.293 -2.732", "H -2.786 1.399 -0.585", "H -1.748 1.988 2.571", "H -1.330 -0.529 0.735", "H 2.776 -1.501 1.461", "H 1.911 -0.518 2.285", "H -0.863 3.149 1.112", "H -2.405 3.193 0.867", "H 0.695 1.788 1.252", "H 0.946 2.372 -0.176"], "saddle 1": ["C -2.545 -1.205 -0.970", "Si -1.061 -0.325 -0.260", "C -0.614 1.259 -1.161", "C 0.065 -1.459 0.718", "O 0.430 -1.223 -2.037", "Si 0.146 -1.270 -3.613", "O -2.647 2.211 2.767", "P -1.501 1.388 2.311", "O -0.309 2.327 1.855", "O -0.953 0.504 3.502", "O -1.869 0.445 1.141", "O 2.541 -0.064 -1.068", "O 2.076 1.356 1.181", "O 1.595 -0.047 3.485", "H -3.003 -1.845 -0.197", "H -3.305 -0.477 -1.297", "H -2.281 -1.839 -1.828", "H -1.286 2.068 -0.835", "H -0.731 1.130 -2.244", "H 0.419 1.576 -0.970", "H -0.396 -1.668 1.695", "H 1.056 -1.025 0.901", "H 0.207 -2.408 0.186", "H -0.010 -2.662 -4.151", "H 1.242 -0.649 -4.430", "H -1.105 -0.553 -4.025", "H 0.562 1.920 1.563", "H 0.030 0.248 3.476", "H 1.713 -0.508 -1.474", "H 2.892 0.506 -1.768", "H 2.754 2.047 1.219", "H 2.235 0.857 0.328", "H 1.757 -0.994 3.357", "H 1.893 0.382 2.646"], "the products' complex": ["C -1.535 -0.026 2.237", "Si -0.964 -0.901 0.696", "C 0.649 -1.785 0.978", "C -2.275 -2.049 0.045", "O 0.957 -0.302 -3.585", "Si -0.022 -1.631 -3.549", "O 0.096 1.793 -2.278", "P 0.091 1.564 -0.789", "O 1.439 1.438 -0.119", "O -0.749 2.745 -0.134", "O -0.756 0.247 -0.526", "O 1.852 1.625 2.512", "O 3.078 -0.247 -1.615", "O -0.268 3.325 2.393", "H -0.754 0.642 2.631", "H -2.438 0.575 2.043", "H -1.776 -0.764 3.020", "H 0.503 -2.606 1.699", "H 1.033 -2.216 0.040", "H 1.413 -1.105 1.385", "H -2.499 -2.830 0.791", "H -1.946 -2.547 -0.880", "H -3.208 -1.503 -0.168", "H 0.247 -2.471 -2.355", "H 0.270 -2.431 -4.763", "H -1.454 -1.238 -3.543", "H 0.624 0.527 -3.115", "H -0.561 2.950 0.835", "H 1.727 1.481 1.535", "H 1.613 0.781 2.923", "H 2.479 -0.367 -2.377", "H 2.560 0.347 -1.024", "H 0.517 2.746 2.577", "H 0.057 4.234 2.479"]}, "run_times": ["search by a learned potential (OrbMol-v2) plus a model of solvation (34 atoms): 1,170 s on 32 vCPUs (AMD EPYC).", "convergence of saddles, with the descents to their ends, by B3LYP-D4 in C-PCM water, in PySCF (34 atoms): 1,319 s on 16 vCPUs (Intel Xeon).", "relaxation of the lowest candidates by B3LYP-D4 in C-PCM water, in PySCF, 2 runs (34 atoms): 655 to 710 s each on 16 vCPUs (AMD EPYC).", "vibrations by B3LYP-D4 in C-PCM water, in PySCF, 3 runs (34 atoms): 953 to 1,379 s each on 32 vCPUs (AMD EPYC).", "search by a learned potential (OrbMol-v2) plus a model of solvation, 3 runs (16 to 20 atoms): 193 to 438 s each on 16 vCPUs (AMD EPYC).", "relaxation of the lowest candidates by B3LYP-D4 in C-PCM water, in PySCF, 4 runs (6 to 18 atoms): 17 to 288 s each on 4 vCPUs (AMD EPYC).", "vibrations by B3LYP-D4 in C-PCM water, in PySCF, 3 runs (16 to 20 atoms): 165 to 511 s each on 16 vCPUs (AMD EPYC).", "search by a learned potential (OrbMol-v2) plus a model of solvation, 2 runs (6 to 8 atoms): 18 to 161 s each on 4 vCPUs (AMD EPYC).", "vibrations by B3LYP-D4 in C-PCM water, in PySCF, 2 runs (6 to 8 atoms): 21 to 79 s each on 4 vCPUs (AMD EPYC).", "relaxation of the lowest candidates by B3LYP-D4 in C-PCM water, in PySCF (20 atoms): 252 s on 8 vCPUs (Intel Xeon).", "def2-TZVPD single points in PySCF, in four functionals in SMD water, and in ωB97M-V also in C-PCM and a vacuum, 3 runs (34 atoms): 934 to 1,716 s each on 8 vCPUs (AMD EPYC, Intel Xeon).", "def2-TZVPD single points in PySCF, in four functionals in SMD water, and in ωB97M-V also in C-PCM and a vacuum, 5 runs (6 to 20 atoms): 39 to 411 s each on 4 vCPUs (AMD EPYC)."]}